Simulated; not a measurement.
{"formula": "Sr3Cu8Zn3", "space_group": "Immm", "property": "optical response and colour of a metal", "method": {"name": "r²SCAN", "program": "dft", "known_error": "In our tests on 21 metals, its reflectance near 633 nm missed the measured one by 4 percentage points in the median, but by 19 to 28 in copper, TiN and AuAl₂, and in an earlier test by 38 in VN."}, "notes": ["The spectrum is that of independent particles, without local fields or spin–orbit coupling. The free electrons' damping isn't calculated, but taken as 0.1 eV. The transitions between bands are smeared by 0.1 eV, and their lifetimes, which would smooth peaks and dips, are left out.", "A reflectance is a flat surface's at normal incidence, and the colour is that of its mirror reflection in daylight. They and ε are means over polarisations. The film is free-standing and has that mean ε, and the sunlight is AM1.5G. The sphere is far smaller than the wavelength, and a value for a range is a mean over photon energy.", "r²SCAN puts the filled d bands of Cu too high, so any transitions from them begin too low, in a true metal by some tenths of an eV.", "The lowest plasmon is taken as the first energy at which ε₁ rises through zero with an ε₂ under 2, or under 5 if that zero is sharp. The strongest peak of energy loss can lie far higher. Over 8 eV ε₁ often grazes zero, so the plasmon can be many eV wide, and another zero could have counted. Its energy hasn't been tested against measurement."], "structure": {"cell": {"a": 4.179, "b": 10.07, "c": 12.447}, "sites": [["Sr", "2a", 0, 0, 0], ["Sr", "4i", 0, 0, 0.2964], ["Cu", "8l", 0, 0.2853, 0.1059], ["Cu", "8l", 0, 0.291, 0.3042], ["Zn", "2d", 0.5, 0, 0.5], ["Zn", "4h", 0, 0.2292, 0.5]], "relaxed_in": "r²SCAN", "starting_structure": "a calculated one from the Alexandria database"}, "values": {"unscreened_plasma_energy_of_free_electrons_eV": 4.35, "least_unscreened_plasma_energy_over_polarisations_eV": 2.52, "polarisation_of_plasmon_and_onset": "along a", "lowest_plasmon_eV": 10.57, "interband_onset_eV": null, "reflectance_percent": {"450 nm": 55, "550 nm": 66, "633 nm": 72, "650 nm": 73}, "permittivity_at_633_nm": {"ε1": -11, "ε2": 9.8}, "interband_ε2": {"0.5 eV": 99, "0.75 eV": 50, "1 eV": 34, "1.25 eV": 24, "1.5 eV": 16, "2 eV": 9.3, "3 eV": 5.6, "5 eV": 4.0}, "plasmonic_quality_−ε1/ε2_at_633_nm": 1.2, "colour_CIELAB": {"L*": 85, "a*": 1, "b*": 9, "C*": 9}, "sunlight_absorbed_by_an_opaque_piece_percent": 29, "daylight_through_a_10_nm_film_percent": 40, "width_of_hyperbolic_range_eV": 0.0, "absorption_of_a_small_sphere_in_water_um2_per_um3": {"400 to 700 nm": 29, "700 to 1350 nm": 3.9}, "mean_interband_ε2_from_800_to_2500_nm": 38}, "ground_state": {"method": "r²SCAN", "program": "dft", "energy_above_hull_meV_per_atom": 52, "magnetic_order": "none"}, "notes_on_the_results": {"notes": ["The free electrons' plasma energy is 4.35 eV (5.6 along a, 2.5 along b and 4.4 along c). The plasmon is given for light polarised along a, where the crystal conducts best. With the transitions between bands, the lowest plasmon lies at 10.57 eV, where that polarisation's ε₁ rises through zero and ε₂, with the free electrons' part, is 1.1.", "For light polarised along a, the ε₂ of the transitions between bands is already over 1 at 0.3 eV, the lowest energy that is looked at, so no onset is given. A clear window, in which it stays under 1 just above the plasmon, is looked for only where the plasmon lies under 5 eV.", "At 633 nm, by axis, ε is −15 + 11i along a, −6.4 + 12i along b and −13 + 6.2i along c. Depending on the polarisation, it reflects 76% along a, 59% along b and 80% along c, a contrast of 21 points.", "The absorption of a small sphere of it in water has no strong, clear peak between 0.5 and 5 eV, but rises to 108 μm² per μm³ by 5 eV. The sphere's plasmon needs ε₁ near −3.5 and a small ε₂.", "From 2.92 eV to 3.47 eV, ε₁ is negative for one polarisation and positive for another, and that is the widest of several such stretches. But to count as hyperbolic it has to be larger in size than ε₂ in both, and no such range is 0.05 eV wide. Within that stretch it comes nearest at 3.28 eV, where ε is −4.6 + 4.5i along a, 0.91 + 7.4i along b and −3.9 + 4.8i along c."]}, "run_times": {"this_property": ["r²SCAN single point with independent-particle optics (14 atoms, 288 k-points, 144-point k-mesh for the optics, 203 bands, k·p interpolation between the k-points): 88 s on 16 vCPUs (Intel Xeon)."]}}